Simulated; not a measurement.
{"material": "amorphous SiO₂/largely crystalline HfO₂ with an oxide layer of 50% Sc and 50% Ta, at 10.9×10¹⁴ cations/cm²", "family": "thinner and thicker dipole layers between amorphous silica and largely crystalline hafnia", "design": {"dopant": "Ta", "codopant": "Sc", "share": 50, "cations": 12}, "added_cations_1e14_per_cm2": {"Sc": 5.44, "Ta": 5.44}, "method": "Learned potentials made this structure. NEP89 quenched the two films, and PET-MAD relaxed them, and then, with every mass set to 25 u, melted the middle of the stack at 5000 K, held it at 3200 K for 4.5 ps, cooled it to 1400 K in 9 ps and then to 100 K, and relaxed it. r²SCAN at 500 eV (PAW, Γ point, dipole correction) then relaxed it for up to 12 steps, towards 0.12 eV/Å. Atoms tagged 0 stayed where the potentials put them, and those tagged 2 moved as one body. The undoped stacks' and crystalline oxides' values were calculated beforehand in the DFT code, with the same PAW files. A threshold shift is the vacuum step of a blank, which is the same stack with a layer of HfO₂, less this stack's. The blank's layer has as many cations as this one. What HSE06 adds to the blank is taken from a blank with eight. No cell was tested for whether bonds still join the silica to the hafnia.", "check_against_measurements": "At this dose the method failed its check. With La, Al and Y, mean shifts from the blank were 0.37 V off, where predicting no shift gives 0.29, though the three came out in the measured order. From the stack with no layer, which wasn't the check's zero, they were 0.20 V off. The measured values were interpolated or scaled from other doses, and the other elements and quantities are unchecked at this one. Measured with Sc alone, in other stacks: −0.05 V for a whole film of its oxide, with fixed charge taken out (Adachi et al., ECS Transactions 11(4), 157, 2007). Measured with Ta alone, in other stacks: about +0.1 V from a cap of unknown dose (Sato et al., VLSI Symposium 2008).", "limits": "There is no silicon channel, gate metal or fixed charge, and the layer was put at the interface by hand. The potentials have no explicit long-range electrostatics. PET-MAD's energies favour large dipoles more than r²SCAN's do, so it probably exaggerates differences between layers. The slab's free faces can set its gap. The melt's height is fixed by an assumed volume for each oxide, which the added thickness mostly repeats.", "note": "This is one small glass. Its step scatters from glass to glass by 0.6 to 1.2 V, depending on the layer, so only the mean of many is a prediction. A state's shares are as the DFT code divides it among the atoms, and another division would give other shares.", "zero_of_the_shifts": "The blank only adds HfO₂ to HfO₂, which should shift nothing, yet its vacuum step lies 0.41 ± 0.05 V from that of the stack with no layer, for an unknown cause. So the zero of these shifts is unsure by about that much, and those from the blank were mostly more negative than the measured ones. This layer's mean shift is negative from the blank and positive from the stack with no layer, so the calculation doesn't show which way it moves a threshold.", "threshold_shift_of_all_cells_V": {"mean": -0.111, "standard_error": 0.075, "cells": 128, "mean_from_the_stack_with_no_layer": 0.299}, "r2SCAN": {"vacuum_step_hafnia_less_silica_eV": -3.119, "slab_gap_eV": 2.514, "highest_filled_state_shares": {"O": 0.95, "Si": 0.04, "Hf": 0.0, "Ta": 0.0, "Sc": 0.02}, "lowest_empty_state_shares": {"O": 0.43, "Si": 0.0, "Hf": 0.55, "Ta": 0.01, "Sc": 0.01}, "threshold_shift_V": 1.143, "largest_force_left_eV_per_angstrom": 0.11, "dopants": {"Sc": {"effective_coordination_number": 4.63, "oxygen_bond_angstrom": 2.061, "share_of_its_oxygens_on_Si": 0.46, "share_of_its_oxygens_on_Hf": 0.21}, "Ta": {"effective_coordination_number": 4.51, "oxygen_bond_angstrom": 1.903, "share_of_its_oxygens_on_Si": 0.15, "share_of_its_oxygens_on_Hf": 0.54}}, "Si_O_Si_bridges": 40, "oxygens_on_one_Si": 16, "O_O_bonds": 0}, "structure_from_the_learned_potentials": {"cell_angstrom": [10.5, 10.5, 31.0], "elements": "O O Si O Si O O O O O Si Si O O O O O O O Si O O Si O O O O O Si O O O O Si O Si O Si O O Si O O O Si O O O Si O Si Si Si Si Si O O O O O O O O O Si Si Si Si O Si O Si Hf O O O Hf Hf O O O O O O Hf Hf O O O O O O O O O O O O O O O Hf Hf O O Hf Hf O O Hf Hf O O O Hf O O Hf Hf Hf O Hf O O O O O Hf O O Hf Hf O Hf O O O O Hf Hf O O Hf Hf O O O O O O O O O O Ta O O O O Ta O Ta Sc O Sc O O O O O Sc Ta Sc Ta Sc O O Sc O Ta", "tags": "000100110111100000111011001101010000010101100100101111111100111110000000112212212121222121111221222222112111122221221122112121122211211112121112111111111111111111111111111111111111", "positions_angstrom": [[3.497, 2.172, 6.449], [4.709, 10.22, 8.776], [0.591, 2.062, 8.811], [7.405, 2.551, 9.482], [2.102, 1.363, 6.459], [1.678, 7.81, 5.351], [0.894, 2.258, 10.39], [2.97, 3.371, 11.719], [9.574, 1.588, 8.467], [8.718, 0.636, 10.758], [6.833, 3.998, 9.938], [0.185, 5.661, 14.455], [5.447, 3.831, 10.815], [1.025, 2.388, 5.794], [9.637, 4.157, 6.542], [4.038, 8.484, 6.003], [7.383, 0.137, 8.418], [5.687, 0.768, 6.609], [5.262, 7.568, 10.695], [4.126, 4.492, 11.462], [10.306, 5.959, 10.302], [10.448, 8.305, 9.084], [4.653, 1.008, 9.756], [7.885, 4.714, 10.874], [1.365, 6.654, 7.732], [8.922, 6.267, 8.163], [8.048, 7.522, 10.319], [2.445, 7.903, 9.997], [2.509, 8.99, 6.109], [6.858, 9.145, 11.946], [2.26, 10.498, 5.584], [3.195, 1.118, 10.348], [4.19, 7.248, 8.38], [8.236, 1.189, 9.286], [9.948, 6.637, 5.816], [6.011, 10.142, 7.75], [7.526, 5.428, 6.122], [3.885, 7.112, 9.94], [5.747, 3.474, 6.524], [5.208, 1.797, 15.248], [4.978, 2.168, 7.063], [3.281, 3.084, 16.787], [9.403, 2.729, 12.333], [4.911, 2.234, 8.707], [9.001, 5.64, 6.671], [6.796, 6.576, 12.587], [5.216, 6.1, 6.484], [1.629, 1.094, 8.008], [8.89, 1.238, 12.273], [0.963, 3.523, 8.171], [5.837, 5.793, 13.636], [9.425, 7.017, 9.511], [8.053, 0.337, 18.73], [2.233, 1.974, 11.296], [6.778, 7.659, 11.328], [3.555, 5.614, 10.457], [4.518, 5.22, 12.889], [9.733, 0.258, 13.368], [6.573, 4.87, 8.577], [2.074, 9.091, 7.662], [4.912, 10.354, 13.313], [5.717, 0.83, 10.962], [7.384, 0.97, 13.008], [1.84, 0.995, 12.484], [6.158, 0.05, 12.328], [6.244, 4.941, 6.97], [4.938, 7.596, 7.012], [1.471, 7.997, 8.657], [6.199, 8.6, 7.284], [1.042, 6.544, 6.133], [1.518, 5.007, 5.849], [0.704, 3.779, 6.569], [9.716, 9.485, 21.472], [4.666, 4.673, 22.007], [6.358, 6.539, 23.834], [9.858, 4.016, 23.644], [5.65, 2.767, 21.94], [8.108, 5.423, 24.126], [8.103, 9.302, 25.58], [8.113, 0.127, 21.98], [6.358, 4.014, 23.642], [3.309, 2.549, 21.141], [2.857, 6.538, 23.835], [9.257, 9.93, 19.436], [4.607, 5.424, 24.126], [1.106, 0.176, 24.112], [8.11, 6.864, 25.646], [5.675, 2.754, 19.977], [9.856, 1.295, 23.826], [7.648, 2.98, 21.375], [7.965, 8.186, 21.217], [8.324, 7.463, 16.282], [2.856, 6.583, 20.549], [4.605, 9.303, 25.583], [4.607, 6.863, 25.649], [9.309, 4.348, 19.738], [6.354, 9.266, 23.63], [4.605, 4.05, 25.595], [9.857, 6.541, 23.824], [4.605, 1.608, 25.64], [9.858, 9.269, 23.628], [6.358, 8.013, 25.216], [4.415, 9.674, 18.52], [5.082, 0.6, 21.935], [2.857, 9.264, 23.629], [4.998, 6.64, 19.31], [9.619, 3.659, 21.686], [2.876, 5.906, 16.596], [6.828, 5.634, 19.797], [1.106, 5.424, 24.125], [9.858, 8.011, 25.211], [1.108, 4.05, 25.597], [1.106, 1.607, 25.642], [0.296, 2.326, 20.733], [2.857, 8.012, 25.217], [2.856, 1.29, 23.824], [2.798, 10.055, 17.168], [4.064, 2.955, 18.657], [9.857, 2.757, 25.224], [6.357, 2.756, 25.222], [10.469, 10.123, 16.063], [0.117, 2.97, 18.741], [8.106, 4.049, 25.598], [1.031, 1.002, 18.704], [2.855, 4.014, 23.641], [5.164, 8.47, 20.254], [0.299, 4.869, 17.561], [4.605, 0.174, 24.11], [1.102, 6.862, 25.646], [6.356, 1.291, 23.828], [7.308, 3.626, 19.234], [2.814, 4.534, 21.166], [8.107, 1.607, 25.644], [2.039, 1.08, 20.502], [7.92, 4.536, 17.399], [6.603, 10.477, 19.416], [0.965, 4.842, 21.902], [1.106, 9.302, 25.582], [8.563, 6.498, 20.408], [8.107, 0.177, 24.111], [0.18, 7.797, 20.706], [0.907, 0.046, 21.879], [6.37, 9.656, 21.389], [2.857, 2.756, 25.22], [1.356, 4.502, 14.743], [8.501, 1.928, 18.747], [2.54, 8.964, 14.695], [7.974, 2.115, 15.632], [7.186, 9.335, 14.837], [2.194, 1.046, 15.082], [9.193, 6.927, 18.521], [8.093, 10.184, 17.235], [5.892, 3.169, 17.599], [0.613, 2.531, 16.781], [1.933, 4.352, 16.507], [4.166, 4.838, 19.331], [9.31, 5.029, 15.134], [5.568, 6.914, 14.851], [6.027, 7.338, 17.773], [1.851, 7.927, 19.719], [6.414, 4.528, 14.518], [9.168, 5.744, 16.871], [2.203, 7.82, 16.32], [8.516, 5.402, 22.032], [9.54, 8.729, 17.603], [2.596, 9.554, 20.13], [0.968, 8.16, 18.013], [5.197, 9.509, 16.598], [0.476, 6.86, 15.571], [3.776, 0.998, 19.073], [8.455, 0.282, 15.033], [6.459, 8.093, 16.008], [9.68, 4.636, 11.596], [6.408, 3.035, 15.733], [1.229, 10.252, 13.742], [10.456, 5.93, 12.945], [3.477, 7.817, 18.343], [4.065, 0.015, 15.03], [2.008, 3.567, 19.134], [1.348, 0.723, 16.73]]}, "structure_after_r2SCAN": {"cell_angstrom": [10.5, 10.5, 31.0], "elements": "O O Si O Si O O O O O Si Si O O O O O O O Si O O Si O O O O O Si O O O O Si O Si O Si O O Si O O O Si O O O Si O Si Si Si Si Si O O O O O O O O O Si Si Si Si O Si O Si Hf O O O Hf Hf O O O O O O Hf Hf O O O O O O O O O O O O O O O Hf Hf O O Hf Hf O O Hf Hf O O O Hf O O Hf Hf Hf O Hf O O O O O Hf O O Hf Hf O Hf O O O O Hf Hf O O Hf Hf O O O O O O O O O O Ta O O O O Ta O Ta Sc O Sc O O O O O Sc Ta Sc Ta Sc O O Sc O Ta", "tags": "000100110111100000111011001101010000010101100100101111111100111110000000112212212121222121111221222222112111122221221122112121122211211112121112111111111111111111111111111111111111", "positions_angstrom": [[3.497, 2.172, 6.449], [4.709, 10.22, 8.776], [0.591, 2.062, 8.811], [7.42, 2.563, 9.517], [2.102, 1.363, 6.459], [1.678, 7.81, 5.351], [0.869, 2.242, 10.395], [2.946, 3.385, 11.714], [9.574, 1.588, 8.467], [8.698, 0.657, 10.774], [6.804, 4.003, 9.938], [-0.052, 5.941, 14.446], [5.419, 3.822, 10.818], [1.025, 2.388, 5.794], [9.637, 4.157, 6.542], [4.038, 8.484, 6.003], [7.383, 0.137, 8.418], [5.687, 0.768, 6.609], [5.238, 7.586, 10.698], [4.094, 4.507, 11.421], [10.281, 5.963, 10.301], [10.448, 8.305, 9.084], [4.628, 1.012, 9.738], [7.802, 4.782, 10.89], [1.365, 6.654, 7.732], [8.922, 6.267, 8.163], [8.046, 7.565, 10.328], [2.439, 7.906, 9.997], [2.509, 8.99, 6.109], [6.807, 9.197, 11.955], [2.26, 10.498, 5.584], [3.177, 1.12, 10.346], [4.19, 7.248, 8.38], [8.236, 1.189, 9.286], [9.948, 6.637, 5.816], [6.011, 10.142, 7.75], [7.526, 5.428, 6.122], [3.874, 7.12, 9.928], [5.747, 3.474, 6.524], [5.009, 1.984, 15.187], [4.978, 2.168, 7.063], [3.049, 3.326, 16.716], [9.316, 2.824, 12.328], [4.911, 2.234, 8.707], [9.001, 5.64, 6.671], [6.759, 6.653, 12.598], [5.216, 6.1, 6.484], [1.629, 1.094, 8.008], [8.8, 1.337, 12.251], [0.963, 3.523, 8.171], [5.713, 5.93, 13.592], [9.415, 7.033, 9.5], [7.796, 0.568, 18.679], [2.218, 1.99, 11.276], [6.757, 7.711, 11.314], [3.538, 5.607, 10.392], [4.438, 5.306, 12.824], [9.604, 0.385, 13.381], [6.573, 4.87, 8.577], [2.074, 9.091, 7.662], [4.817, 10.442, 13.275], [5.695, 0.865, 10.938], [7.284, 1.07, 12.985], [1.844, 1.022, 12.487], [6.089, 0.098, 12.31], [6.244, 4.941, 6.97], [4.938, 7.596, 7.012], [1.471, 7.997, 8.657], [6.199, 8.6, 7.284], [1.042, 6.544, 6.133], [1.518, 5.007, 5.849], [0.704, 3.779, 6.569], [9.437, 9.73, 21.42], [4.378, 4.934, 21.95], [6.065, 6.786, 23.774], [9.565, 4.262, 23.584], [5.34, 3.013, 21.877], [7.814, 5.67, 24.066], [7.81, 9.549, 25.52], [7.83, 0.37, 21.929], [6.064, 4.261, 23.582], [3.05, 2.797, 21.101], [2.564, 6.785, 23.776], [8.986, 10.155, 19.392], [4.314, 5.671, 24.066], [0.813, 0.423, 24.052], [7.817, 7.11, 25.586], [5.399, 2.996, 19.935], [9.563, 1.542, 23.766], [7.366, 3.224, 21.338], [7.678, 8.425, 21.17], [8.034, 7.658, 16.259], [2.573, 6.807, 20.507], [4.312, 9.55, 25.524], [4.314, 7.11, 25.589], [9.042, 4.584, 19.698], [6.061, 9.513, 23.571], [4.312, 4.296, 25.535], [9.564, 6.788, 23.764], [4.312, 1.854, 25.581], [9.564, 9.516, 23.569], [6.065, 8.26, 25.157], [4.124, 9.909, 18.453], [4.788, 0.831, 21.883], [2.564, 9.511, 23.57], [4.734, 6.859, 19.253], [9.334, 3.889, 21.627], [2.624, 6.139, 16.626], [6.567, 5.867, 19.747], [0.813, 5.67, 24.065], [9.564, 8.258, 25.151], [0.815, 4.297, 25.537], [0.813, 1.854, 25.583], [0.048, 2.585, 20.687], [2.564, 8.259, 25.157], [2.563, 1.537, 23.765], [2.515, 10.255, 17.163], [3.809, 3.193, 18.59], [9.564, 3.004, 25.164], [6.064, 3.003, 25.162], [10.227, 10.32, 16.061], [-0.151, 3.2, 18.686], [7.812, 4.296, 25.539], [0.76, 1.238, 18.667], [2.562, 4.261, 23.581], [4.919, 8.688, 20.191], [0.039, 5.087, 17.537], [4.312, 0.421, 24.05], [0.809, 7.109, 25.586], [6.063, 1.538, 23.768], [7.039, 3.86, 19.197], [2.524, 4.773, 21.112], [7.813, 1.854, 25.585], [1.779, 1.324, 20.446], [7.672, 4.718, 17.348], [6.346, 10.732, 19.374], [0.676, 5.103, 21.854], [0.812, 9.549, 25.523], [8.293, 6.741, 20.361], [7.814, 0.424, 24.051], [-0.094, 8.052, 20.682], [0.617, 0.3, 21.825], [6.091, 9.894, 21.319], [2.564, 3.003, 25.16], [1.128, 4.785, 14.714], [8.246, 2.155, 18.71], [2.364, 9.138, 14.703], [7.783, 2.297, 15.628], [6.956, 9.531, 14.819], [1.966, 1.228, 15.057], [8.939, 7.153, 18.485], [7.828, 10.397, 17.196], [5.651, 3.357, 17.566], [0.394, 2.766, 16.732], [1.683, 4.585, 16.479], [3.896, 5.064, 19.283], [9.09, 5.259, 15.109], [5.346, 7.092, 14.741], [5.72, 7.493, 17.679], [1.584, 8.174, 19.697], [6.271, 4.711, 14.541], [8.904, 5.953, 16.839], [1.982, 8.063, 16.34], [8.235, 5.646, 21.982], [9.276, 8.944, 17.543], [2.335, 9.802, 20.109], [0.695, 8.403, 18.01], [4.918, 9.698, 16.538], [0.211, 7.116, 15.594], [3.506, 1.242, 19.02], [8.244, 0.472, 14.985], [6.186, 8.274, 15.931], [9.568, 4.763, 11.638], [6.211, 3.208, 15.712], [1.055, 10.375, 13.72], [10.206, 6.211, 12.94], [3.196, 8.057, 18.325], [3.878, 0.221, 14.919], [1.753, 3.784, 19.069], [1.098, 0.95, 16.682]]}, "run_times": ["melt and quench of 2 cells with the learned potential PET-MAD, 64 runs (180 atoms): 2,666 to 7,675 s each on 4 vCPUs (AMD EPYC, Intel Xeon).", "r²SCAN relaxation, 128 runs (180 atoms): 144 to 955 s each on 16 vCPUs (AMD EPYC, Intel Xeon).", "HSE06 single point, 4 runs (180 atoms): 532 to 933 s each on 16 vCPUs (AMD EPYC)."]}